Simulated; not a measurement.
{"formula": "K2SrCr2O8", "space_group": "R-3m", "property": "lattice thermal conductivity", "of": {"temperature_K": 300}, "method": {"name": "harmonic phonons by finite displacements in r²SCAN", "program": "Our DFT code for the forces and phonopy 4.13 for the interpolation, with our own scripts for the force constants and sums", "known_error": "In our tests of r²SCAN, 11 of 136 crystals with a measured structure had an imaginary mode, and in 7 crystals whose lowest mode was at 20i to 73i cm⁻¹, VASP's lay within 9 cm⁻¹ of it."}, "notes": ["Wavevectors q are in the reciprocal axes of the conventional cell.", "The remaining notes are on the crystal's structure and ground state.", "In a chromate or an alkali metal's vanadate, the gap in r²SCAN can be too wide, as four were by 15 to 23% in our tests."], "caution": "Some of these results are doubtful; see the notes after them.", "structure": {"cell": {"a": 5.641, "c": 21.059}, "sites": [["K", "6c", 0, 0, 0.1986], ["Sr", "3a", 0, 0, 0], ["Cr", "6c", 0, 0, 0.4011], ["O", "6c", 0, 0, 0.3238], ["O", "18h", 0.1591, 0.8409, 0.5735]], "relaxed_in": "r²SCAN", "starting_structure": "a calculated one from the Materials Cloud three-dimensional crystals database, as copied in the data set Massive Atomic Diversity"}, "values": {"conductivity_W_per_m_K": null}, "ground_state": {"method": "r²SCAN", "program": "our DFT code", "energy_above_hull_meV_per_atom": 0, "magnetic_order": "none"}, "notes_on_the_results": {"notes": ["No conductivity was calculated, since the Boltzmann equation needs every phonon to be real.", "There are imaginary modes at 4 of the 4 wavevectors that were calculated. The lowest calculated mode is 58i cm⁻¹ at q = (0, 0, 3/2). It has 52% of its kinetic energy on O and 46% on Sr, and moves the atoms mostly perpendicular to c. O moves furthest. So the crystal would distort at 0 K, unless zero-point motion prevents it. Heat can make such a structure stable, which harmonic phonons can't show."]}, "run_times": {"this_property": ["Our DFT code, r²SCAN single point (13 atoms, 128 k-points): 11 s on 4 vCPUs (AMD EPYC).", "Our DFT code, r²SCAN single point, 44 runs: from 10 s (13 atoms, 128 k-points) to 27 s (26 atoms, 64 k-points) on 16 vCPUs (AMD EPYC), summing to 14 min.", "Our DFT code, r²SCAN DFPT permittivity and Born charges with their ground state (13 atoms, 4×4×4 k-mesh, further k-points of its own for the field's response): 10 s on 16 vCPUs (AMD EPYC).", "phonopy, phonon spectrum and thermal properties from given force constants (13 atoms): 4 s on 4 vCPUs (AMD EPYC).", "phonopy, phonon density of states from given force constants (13 atoms): 2 s on 4 vCPUs (AMD EPYC).", "Together these used 3.7 vCPU-hours."]}}